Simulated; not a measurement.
{"series": "TaCp(CO)2* (Cp is cyclopentadienyl, C5H5), on the clean faces of conductors", "what_changes": "the face", "about": "These values are gathered from the members' own records, and the series may have further members that aren't given here. A pair of members is compared in the methods that have both. The methods disagree on it if two put it in opposite orders, each by more than any stated margin, and it's otherwise too close to tell if one is within that margin. Signs are counted likewise. A percentage is null where the mean size is within the margin. Agreement between methods doesn't show that they're right.", "quantities": [{"quantity": "the energy of Ta(solid) + 7 CH4(g) + 2 H2O(g) → TaCp(CO)2* + 13.5 H2(g), in eV", "methods_and_checks": ["Plane-wave PAW DFT. rev-vdW-DF2 made the structures and vibrations, from starts that learned potentials proposed, and r²SCAN+rVV10, optB88-vdW and RPBE are single points on those structures. optB88-vdW is close kin to rev-vdW-DF2, so their agreement shows little, and RPBE has no dispersion, so it binds large fragments too weakly. A star marks what is adsorbed. Each fragment is alone in its cell on a clean face, where a film that grows is crowded and rough. Energies are electronic, with no zero-point energy unless they say so. Against 9 binding energies of H, O and small molecules on Ru, Rh and Ir, derived from measurements, the mean absolute error was 0.33 eV (29% of the mean size) in rev-vdW-DF2, 0.49 (43%) in r²SCAN+rVV10, 0.33 (29%) in optB88-vdW and 0.29 (25%) in RPBE. In rev-vdW-DF2, all of them were too strong. RPBE's error is mostly that of NH₃ and two alkanes, which it binds too weakly or not at all. In rev-vdW-DF2, 7 differences between them of over 0.2 eV (0.61 on average) were 25% off, and 100% had the right sign. So rev-vdW-DF2 missed our pass mark (0.2 eV and 25%, with differences under 50% off and 85% right in sign). Trends between faces are barely tested. No measured case had a halogen, a precursor or a large ligand, or was on Mo or a compound. In all 26 whole reactions that were checked against tabulated enthalpies (of metal halides, carbonyls and RuO₄), all four methods put the way from the gaseous precursor to the film too far uphill, by a mean 1.6 to 1.9 eV a molecule (47% to 57% of the mean size). Their spread doesn't show this error, and how it's shared among the steps is unknown."], "members": [{"member": "Al₃Ta(110)", "note": "In DFT 1 of its 4 starts didn't stay whole, and the lowest of those became Ta(OCCO)(Cp)*, so this minimum may be a high and short-lived one, whose energy is no guide to how strongly the face binds it.", "rev-vdW-DF2": 7.29, "r²SCAN+rVV10": 8.39, "optB88-vdW": 7.02, "RPBE": 9.28}, {"member": "TaSi₂(10-12)", "note": "It moves an atom of the slab by 1.21 Å, so it doesn't simply lie on the face as that was cut.", "rev-vdW-DF2": 6.86, "r²SCAN+rVV10": 7.93, "optB88-vdW": 6.62, "RPBE": 9.19}, {"member": "ε-TaN(10-11)", "note": "It has a pose 0.38 eV lower in rev-vdW-DF2 that counts as broken, though its Ta–C distance is only 2.97 Å, so its energy depends on where a bond is taken to end. In DFT 1 of its 5 starts didn't stay whole, and the lowest of those became TaCp(CO)* + CO*, so this minimum may be a high and short-lived one, whose energy is no guide to how strongly the face binds it.", "rev-vdW-DF2": 4.91, "r²SCAN+rVV10": 5.72, "optB88-vdW": 4.65, "RPBE": 7.59}], "agreement": {"margin": 0.05, "all methods but RPBE": {"on_each_member's_sign": {"agree": 3, "disagree": 0}, "on_each_pair's_order": {"agree": 3, "disagree": 0}}, "all methods": {"on_each_member's_sign": {"agree": 3, "disagree": 0}, "on_each_pair's_order": {"agree": 3, "disagree": 0}}, "r²SCAN+rVV10 against rev-vdW-DF2": {"on_each_member's_sign": {"agree": 3, "disagree": 0}, "on_each_pair's_order": {"agree": 3, "disagree": 0}, "mean_difference": 0.993, "mean_absolute_difference_as_percent_of_the_mean_size": 15.6, "mean_absolute_difference_in_changes_between_members_as_percent_of_their_mean_size": 12.2}, "optB88-vdW against rev-vdW-DF2": {"on_each_member's_sign": {"agree": 3, "disagree": 0}, "on_each_pair's_order": {"agree": 3, "disagree": 0}, "mean_difference": -0.257, "mean_absolute_difference_as_percent_of_the_mean_size": 4.0, "mean_absolute_difference_in_changes_between_members_as_percent_of_their_mean_size": 1.3}, "RPBE against rev-vdW-DF2": {"on_each_member's_sign": {"agree": 3, "disagree": 0}, "on_each_pair's_order": {"agree": 3, "disagree": 0}, "mean_difference": 2.33, "mean_absolute_difference_as_percent_of_the_mean_size": 36.7, "mean_absolute_difference_in_changes_between_members_as_percent_of_their_mean_size": 29.0}}}]}